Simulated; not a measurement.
{"property": "migration barrier, by several methods", "host": "BN", "host_structure": "zinc-blende", "defect": "interstitial Hf", "charge": 4, "unpaired_electrons": 0, "definition": "The highest point of the lowest path that was found on which the guest can travel without end in at least one direction, counted from the defect's lowest form (a form is a relaxed local minimum), at a fixed charge and spin. As for diffusion in equilibrium, the path needn't pass through that form, though a guest that starts there has to get out of it first. The guest may take a host atom's site while that atom stays beside it (within 3.3 Å for the lowest form, unless the path has a lower one, and about 4.7 Å on the way, or 0.3 Å more in the larger cell). It leaves out the energy to form the defect, and any trapping at others. That path is r²SCAN's, for travel in all three dimensions. A rough first look in r²SCAN tried the charges +4, +3 and +2. This one was taken as the lowest of those over part of the gap. It needn't be the stable one at a given Fermi level.", "in_every_method": "The structures are r²SCAN's, in fixed supercells on the host's r²SCAN lattice, and the other methods' values are at those. A method shares the doubts of those that it builds on. There is no zero-point, thermal or spin–orbit term, and the two functionals have no added dispersion term. The values are for supercells with no spin polarisation, and a state with opposite moments on two parts of the defect can be lower. A charged cell has a uniform background, and no correction, which would nearly cancel in a barrier.", "check_against_measurements": "Only the two functionals were set against measurements of anything like this defect. The search can miss a lower form or path, which no later method would mend, and a measured barrier can include trapping or be along a harder direction.", "methods": [{"method": "r²SCAN", "program": "dft", "how": "Plane-wave PAW DFT, on the host's r²SCAN lattice, with the supercell fixed and all atoms free. Forms were relaxed from many starts and joined by climbing-image elastic bands, in r²SCAN at 420 eV, in 128 sites with one mean-value k-point. The search then went on from its low forms and hops in 432 sites with the Γ point. In all it took 131 relaxations and 104 bands in r²SCAN. r²SCAN's barrier is from single points on the deciding structures, at 520 eV with one mean-value k-point. Those runs were made earlier, and aren't among the times below.", "known_error": "It missed 10 loosely measured barriers of interstitials, most in nitrides, by 0.43 eV on average (at worst 1.15 too low).", "barrier_eV": 4.16}, {"method": "HSE06", "program": "dft", "how": "r²SCAN's value, plus the change from r²SCAN to HSE06 in self-consistent single points, in 128 sites at 520 eV with one mean-value k-point.", "known_error": "With its own structures it did about as well as r²SCAN on those.", "doubts": ["Some of these results are doubtful; see the notes after them."], "barrier_eV": 4.29, "notes_on_the_results": {"doubts": ["r²SCAN's value in the smaller cell, where this and the later corrections are taken, differs from the larger cell's by 0.25 eV."]}}, {"method": "RPA+ on r²SCAN's orbitals", "program": "dft", "how": "r²SCAN's value, plus the change from r²SCAN to exact exchange with random-phase correlation and a local short-range correction, evaluated once on r²SCAN's orbitals. That is for the whole cell of 128 sites at 500 eV, without the cores' correlation, at the one k-point (½, ½, 0).", "known_error": "It wasn't checked on this sort of defect, and was no nearer than r²SCAN to other guests' measured barriers. Another k-point moved its change by up to 0.24 eV in a test with a small gap, and by 0.03 or less in four others.", "barrier_eV": 4.25, "each_run_with_its_scf": ["14.8 minutes on 32 vCPUs, with 22 GiB", "13.6 minutes on 32 vCPUs, with 22 GiB"]}, {"method": "RPA+ on HSE06's orbitals", "program": "dft", "how": "HSE06's value, plus the change from HSE06 to exact exchange with random-phase correlation and a local short-range correction, evaluated once on HSE06's orbitals. That is for the whole cell of 128 sites at 500 eV, without the cores' correlation, at the one k-point (½, ½, 0).", "known_error": "It wasn't checked on this sort of defect, and was no nearer than r²SCAN to other guests' measured barriers. Other k-points moved its change by up to 0.05 eV in five hops in Si and Ge.", "barrier_eV": 4.26, "each_run_with_its_scf": ["21.4 minutes on 32 vCPUs, with 28 GiB", "18.8 minutes on 32 vCPUs, with 28 GiB"]}, {"method": "CCSD(T) embedded in RPA+", "program": "dft", "how": "The value in RPA+ on HSE06's orbitals, plus the change when coupled cluster with singles, doubles and perturbative triples replaces it for a region around the defect, in the same cell and at the same k-point. It keeps about 8 to 11 virtual natural orbitals for each occupied one, with an MP2 correction for more. The rest of the crystal stays in RPA+.", "known_error": "It wasn't checked on this sort of defect, and was no nearer than r²SCAN to other guests' measured barriers. A larger region or more virtual orbitals moved it by up to 0.03 eV in five simple closed-shell hops.", "why_null": "It wasn't run, since a region of whole shells, with all the nearest neighbours of the atoms that change, would have over about 48 occupied orbitals, the limit that was set for these machines' memory.", "barrier_eV": null}], "structures": {"about": "r²SCAN's places in the smaller cell, in Å, of the atoms near the change, at the minimum and then at the saddle, where like atoms are paired by nearness. The saddle needn't lie beside the minimum, so the arrows needn't show a single hop, and an atom's periodic image may be nearer to the guest than the place that is shown.", "unit_cell_ang": [[3.61, 0.0, 0.0], [0.0, 3.61, 0.0], [0.0, 0.0, 3.61]], "supercell_ang": [[0.0, 7.219, 7.219], [7.219, 0.0, 7.219], [7.219, 7.219, 0.0]], "atoms": ["Hf 0.00 0.00 0.00 → -0.98 0.50 -0.47", "B 1.90 0.13 1.86 → 0.54 0.23 1.04", "B 1.96 -1.92 1.92 → 2.03 0.05 1.93", "N 1.15 -1.10 1.10 → 0.95 -1.04 0.95", "N -1.05 1.10 1.10 → -0.67 0.89 1.35", "N 2.76 -0.92 2.72 → 2.76 -0.92 2.73", "N 2.76 0.91 0.90 → 2.77 0.91 0.92", "N 0.94 0.91 2.71 → 1.03 0.92 2.79", "N 2.76 -2.72 0.92 → 2.72 -2.70 0.91", "N 0.95 -2.72 2.72 → 0.93 -2.73 2.73", "N -1.05 -1.10 -1.10 → -0.97 -1.21 -1.19", "B 3.84 -1.80 1.80 → 3.66 -1.81 1.80", "N 1.12 1.07 -1.07 → 1.00 0.98 -0.90", "B 1.84 -3.80 1.80 → 1.83 -3.63 1.81", "B 1.84 -1.80 3.80 → 1.83 -1.82 3.64", "N -2.67 0.90 -0.90 → -2.82 1.10 -0.84", "B 0.01 1.88 1.86 → 0.11 1.95 1.98", "B 1.90 -1.86 -0.13 → 1.85 -1.83 -0.03", "B -0.09 -1.87 1.87 → 0.00 -1.89 1.87", "B -1.83 -0.02 -1.86 → -1.63 -0.40 -2.28", "B -1.83 1.86 0.02 → -2.17 2.27 -0.20", "B 0.05 1.86 -1.86 → 0.12 1.87 -1.86", "N -0.86 2.70 -0.90 → -0.90 2.74 -0.89", "N -0.86 0.90 -2.70 → -0.87 0.84 -2.74", "B 3.69 0.04 3.65 → 3.64 0.01 3.59", "B 1.89 1.88 -0.02 → 1.88 1.86 0.01", "B 3.66 1.83 1.82 → 3.68 1.83 1.82", "B 1.86 1.83 3.63 → 1.91 1.84 3.65", "N -2.67 -0.90 0.90 → -2.58 -0.84 0.85", "B -1.85 0.03 1.86 → -1.76 -0.03 1.96", "N -0.87 -0.90 2.71 → -0.86 -0.95 2.78", "B 3.66 0.01 -0.01 → 3.66 -0.01 0.00", "N 0.94 2.71 0.90 → 0.96 2.74 0.93", "B 0.03 0.01 3.63 → 0.05 -0.02 3.68", "B -1.85 -1.86 -0.03 → -1.79 -1.91 -0.05", "B 0.01 -1.86 -1.88 → 0.10 -1.93 -1.91", "B 1.89 0.02 -1.88 → 1.85 -0.01 -1.80", "B -3.58 0.00 0.00 → -3.62 0.05 0.02", "N 4.55 0.90 2.71 → 4.55 0.90 2.71", "N 2.75 0.90 4.51 → 2.77 0.90 4.52", "N 2.75 2.71 2.71 → 2.77 2.73 2.71", "N 4.57 -2.71 2.71 → 4.54 -2.73 2.69", "N 2.75 -2.71 4.53 → 2.73 -2.72 4.52", "N 2.75 -4.53 2.71 → 2.73 -4.52 2.72", "N 4.58 -0.90 0.90 → 4.55 -0.91 0.90", "B 3.65 -3.62 3.62 → 3.64 -3.63 3.62", "N 0.94 -0.90 4.54 → 0.95 -0.91 4.54", "N -0.87 -2.71 0.90 → -0.87 -2.73 0.89", "N 0.94 -4.54 0.90 → 0.93 -4.52 0.91", "N 0.94 -0.90 -2.71 → 0.96 -0.92 -2.73", "N 0.94 -2.71 -0.91 → 0.94 -2.72 -0.92", "N 2.76 -0.90 -0.91 → 2.73 -0.90 -0.89", "B 3.69 -3.66 -0.04 → 3.56 -3.53 -0.02", "B -0.01 -3.66 3.66 → 0.02 -3.62 3.61", "N -2.70 2.74 0.91 → -2.71 2.78 0.97", "B 0.03 -3.63 -0.01 → 0.04 -3.63 -0.01", "N -2.70 -0.91 -2.74 → -2.75 -0.98 -2.81", "B -3.57 1.81 -1.81 → -3.64 1.87 -1.85"]}, "run_times": ["r²SCAN single point, in the DFT code, 2 runs (129 atoms): 8 to 9 s each on 16 vCPUs (AMD EPYC).", "HSE06 single point, in the DFT code, 2 runs (129 atoms): 27 to 30 s each on 16 vCPUs (AMD EPYC).", "RPA+ single point on r²SCAN's orbitals, in the DFT code, 2 runs (129 atoms): 818 to 892 s each on 32 vCPUs (AMD EPYC).", "RPA+ single point on HSE06's orbitals, in the DFT code, 2 runs (129 atoms): 1,128 to 1,284 s each on 32 vCPUs (AMD EPYC)."]}